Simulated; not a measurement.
{"formula": "SrTa2O6", "space_group": "Pnma", "property": "Seebeck coefficient against doping and temperature", "of": {"carriers": "electrons"}, "method": {"name": "Boltzmann equation at a constant relaxation time, on r²SCAN's bands with spin–orbit coupling", "program": "The DFT code and BoltzTraP2 26.3.1", "known_error": "In our only tests with gaps over 1 eV in r²SCAN, on three oxides and TiCoSb, whose gaps reach 2.2 eV, it fell short of all 14 measured coefficients, typically by a third. Our checks add no k-points between the lines that a note describes, so a value can occasionally be off by several times what they show, above all where many bands cross near an edge, as in a supercell."}, "notes": ["Each mass is that of one parabolic band with as many electrons and the same conductivity or Seebeck coefficient.", "The values without an axis are for grains of all orientations side by side.", "While one sign of carrier conducts, the coefficient depends on how the relaxation time changes with energy, and not on its length. The second set of values has scattering in proportion to the density of states, which in doped crystals missed measurements by more, nearly always falling short, and sometimes had the wrong sign.", "Doping only moves the Fermi level in the static crystal's bands, which is crude at 10²¹ per cm³. Phonon drag and polarons are left out, and whether the crystal can be so doped or so heated isn't calculated.", "The remaining notes are on the crystal's structure and ground state.", "In a wide-gap oxide of Ti, V, Nb, Ta, Mo or W, the gap in r²SCAN is typically 0 to 15% below the measured edge of absorption, by our tests."], "caution": "Some of these results are doubtful; see the notes after them.", "structure": {"cell": {"a": 11.044, "b": 7.638, "c": 5.625}, "sites": [["Sr", "4c", 0.0394, 0.25, 0.0378], ["Ta", "8d", 0.1426, 0.5043, 0.5354], ["O", "4c", 0.1461, 0.25, 0.4695], ["O", "4c", 0.3702, 0.25, 0.1384], ["O", "8d", 0.0242, 0.5337, 0.2819], ["O", "8d", 0.2134, 0.0489, 0.859]], "relaxed_in": "r²SCAN", "starting_structure": "a measured one from the Crystallography Open Database"}, "values": {"net_doping_per_cm3": [1e+18, 1e+19, 1e+20, 1e+21], "seebeck_coefficient_microvolt_per_K": {"300 K": [-553, -356, -172, -61], "600 K": [-653, -455, -263, -109], "900 K": [-714, -516, -320, -146]}, "seebeck_coefficient_with_scattering_by_density_of_states_microvolt_per_K": {"300 K": [-503, -307, -127, -9], "600 K": [-590, -392, -201, -60], "900 K": [-649, -451, -257, -102]}, "seebeck_coefficient_by_axis_microvolt_per_K": {"a": {"300 K": [-546, -349, -164, -26], "600 K": [-625, -427, -232, -50], "900 K": [-666, -467, -270, -83]}, "b": {"300 K": [-557, -360, -177, -74], "600 K": [-668, -470, -279, -127], "900 K": [-733, -535, -340, -163]}, "c": {"300 K": [-543, -346, -160, -20], "600 K": [-620, -422, -226, -44], "900 K": [-658, -459, -262, -70]}}, "conductivity_over_relaxation_time_1e18_per_ohm_m_s": {"300 K": [0.023, 0.23, 2.3, 20], "600 K": [0.022, 0.22, 2.2, 19], "900 K": [0.02, 0.2, 2.0, 18]}, "conductivity_over_relaxation_time_by_axis_1e18_per_ohm_m_s": {"a": {"300 K": [0.021, 0.2, 2.0, 13], "600 K": [0.017, 0.17, 1.7, 11], "900 K": [0.013, 0.13, 1.3, 8.6]}, "b": {"300 K": [0.043, 0.43, 4.3, 44], "600 K": [0.043, 0.43, 4.4, 45], "900 K": [0.044, 0.44, 4.4, 45]}, "c": {"300 K": [0.0062, 0.062, 0.59, 3.6], "600 K": [0.005, 0.05, 0.48, 2.9], "900 K": [0.0038, 0.038, 0.36, 2.3]}}, "fermi_level_above_the_conduction_band_bottom_eV": {"300 K": [-0.1, -0.04, 0.04, 0.2], "600 K": [-0.26, -0.14, -0.01, 0.18], "900 K": [-0.44, -0.26, -0.08, 0.16]}, "conductivity_mass_in_electron_masses": {"300 K": [1.2, 1.2, 1.2, 1.4], "600 K": [1.3, 1.3, 1.3, 1.5], "900 K": [1.4, 1.4, 1.4, 1.5]}, "seebeck_mass_in_electron_masses": {"300 K": [1.6, 1.6, 1.6, 2.1], "600 K": [1.7, 1.7, 1.8, 2.0], "900 K": [1.8, 1.8, 1.9, 2.0]}, "highest_power_factor_over_relaxation_time_1e10_W_per_m_K2_s": {"300 K": 7.5, "600 K": 23, "900 K": 40}, "doping_at_that_power_factor_per_cm3": {"300 K": 1e+21, "600 K": 8e+20, "900 K": 1e+21}, "seebeck_coefficient_at_that_power_factor_microvolt_per_K": {"300 K": -61, "600 K": -119, "900 K": -146}, "with_a_coefficient_of_at_least_100_microvolt_per_K": {"highest_power_factor_over_relaxation_time_1e10_W_per_m_K2_s": {"300 K": 7.2}, "doping_at_that_power_factor_per_cm3": {"300 K": 2e+20}, "seebeck_coefficient_at_that_power_factor_microvolt_per_K": {"300 K": -119}}, "gap_of_these_bands_eV": 3.8}, "ground_state": {"method": "r²SCAN", "program": "dft", "energy_above_hull_meV_per_atom": 0, "magnetic_order": "none"}, "notes_on_the_results": {"notes": ["The bands have a gap of 3.80 eV, against a gap of 3.83 eV without spin–orbit coupling.", "Within 0.3 eV of their bottom, the conduction bands have minima at Γ (one valley), at Γ (one valley, 0.20 eV higher) and at the zone-boundary point k = (0, 0, 0.5) (one valley, 0.20 eV higher). Here k is in the reciprocal axes of the conventional cell. Valleys with a barrier of under 15 meV between them count as one. Where two bands cross, the interpolation can make the crossing look like a valley.", "The sums count the calculated bands' states within 1.2 eV of the band edges, with BoltzTraP2's limit on the Fermi function's argument (fd._FD_XMAX) set to 60. For the second set, our script finds the mean squared velocity at each energy in bins of 0.005 meV, on up to eight randomly shifted k-meshes.", "BoltzTraP2 interpolated the bands from 268 k-points that symmetry leaves distinct, and misses further points near the edges by about 1 meV. The crystal's lattice planes lie up to 11.0 Å apart, so each k-point near a band edge was put on a line of 12 across the zone, at right angles to those planes. As a check, the sums were repeated with lines of half as many, and with a Fourier series that is smoother from one line to the next, each time with other random shifts. That changes the given tables of Seebeck coefficients and conductivities by 5% or less, with a coefficient's size taken as at least 86 μV/K and at most 500.", "The highest power factor is sought among the dopings of 10¹⁷ to 10²¹ per cm³ that give the coefficient the carriers' own sign, and leave the Fermi level within 0.5 eV of the gap. At 300 and 900 K it is still rising at one of those limits. At 300 K its coefficient is under 100 μV/K in size, so the carriers' own conduction of heat would leave a poor thermoelectric."]}, "run_times": {"this_property": ["r²SCAN+SOC single point with band energies, 5 runs (36 atoms, 24 k-points): from 42 s (bands at 24 k-points) to 5.8 min (bands at 83 k-points) on 16 vCPUs, summing to 13 min.", "BoltzTraP2, band interpolation and Boltzmann transport, 3 runs (36 atoms, 34 bands): from 20 s to 32 s (both of those: 268 irreducible k-points) on 4 vCPUs (Intel Xeon), summing to 78 s.", "BoltzTraP2, band interpolation and search for valleys (36 atoms, 34 bands, 107 irreducible k-points): 2 s on 4 vCPUs (Intel Xeon).", "Together these used 3.5 vCPU-hours."]}}